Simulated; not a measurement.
{"formula": "SrHgCl6", "space_group": "P-1", "property": "Bader charges", "method": {"name": "r²SCAN+rVV10, with Bader's analysis of the density", "program": "our DFT code", "known_error": "In our tests on over 100 crystals, our DFT code's and VASP's mean charges of an element differed by 0.01 e in the median, and by about 0.3 e at most, in perchlorates, where our DFT code's match a calculation with all the electrons."}, "notes": ["Sites are numbered by element in the order of the structure's list, and are given only where an element's atoms differ by 0.05 e or more.", "A Bader charge is not an oxidation state: in a salt it's usually smaller, and in an alloy it also counts how the atoms share the space.", "Our own script averages the atoms' charges, and gives any maximum of the density on a bond between two like atoms of a non-metal or metalloid to those atoms.", "The values leave out spin–orbit coupling.", "The remaining notes are on the crystal's structure and ground state.", "The gap of a halide in r²SCAN+rVV10 is typically 25 to 35% too narrow, by our tests."], "caution": "The crystal's structure or ground state is in some doubt; see the notes after the results.", "structure": {"cell": {"a": 4.214, "b": 6.032, "c": 9.403, "alpha": 70.83, "beta": 90.84, "gamma": 87.58}, "sites": [["Sr", "1a", 0, 0, 0], ["Hg", "1f", 0.5, 0, 0.5], ["Cl", "2i", 0.0507, 0.5562, 0.8817], ["Cl", "2i", 0.1472, 0.6925, 0.5803], ["Cl", "2i", 0.508, 0.9085, 0.2128]], "relaxed_in": "r²SCAN+rVV10", "starting_structure": "a calculated one from the Alexandria database"}, "values": {"mean_charges_e": {"Sr": 1.63, "Hg": 0.93, "Cl": -0.43}, "charges_of_unlike_sites_e": {"Cl1": -0.14, "Cl2": -0.38, "Cl3": -0.76}, "mean_basin_volumes_Å3": {"Sr": 18.5, "Hg": 22.6, "Cl": 30.7}}, "ground_state": {"method": "r²SCAN+rVV10", "program": "our DFT code", "energy_above_hull_meV_per_atom": 94, "magnetic_order": "none"}, "notes_on_the_results": {"notes": ["The remaining notes are on the crystal's structure and ground state.", "Started from a learned potential's guess instead, DFT relaxes the crystal into another form, with space group P2/m and 29.27 Å³ per atom, which is 22 meV per atom lower, and which the energy above the hull doesn't count."]}, "run_times": {"this_property": ["Our DFT code, r²SCAN+rVV10 single point with Bader charges (8 atoms, 168 k-points): 12 s on 16 vCPUs (Intel Xeon)."]}}